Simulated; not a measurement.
{"formula": "NiFe2O4", "space_group": "Imma", "property": "a first look at the phonon spectrum and its stability", "method": {"name": "harmonic phonons in a learned potential, starting from the crystal as relaxed in r²SCAN+U (U = 2.4 eV on Ni and 2.5 eV on Fe)", "program": "the learned potential PET-OMat", "settings": {"potential": "PET-OMat"}, "run_in": "PET-OMat", "by_quantity": ["standard entropy: PET-OMat, harmonic, on a structure that the potential relaxed and DFT didn't, at 298 K", "heat capacity: PET-OMat, harmonic, at constant volume, on a structure that the potential relaxed and DFT didn't, at 298 K", "highest phonon at Γ without LO–TO splitting: PET-OMat, harmonic, on a structure that the potential relaxed and DFT didn't"], "in_general": "The potential, and not DFT, relaxes the crystal. Force constants come from moving each atom in a supercell. A potential has no electric fields or spins, so the LO–TO splitting is missing. In PET-MAD, 14 of 217 non-magnetic crystals known at room temperature have imaginary modes, and nine in ten of the stable ones' entropies lie within 8% of measured ones (CRC Handbook; Robie and Hemingway, 1995). The potential gives the forces, and no DFT is run. Our own scripts relax the crystal, and find the force constants and frequencies at the calculated wavevectors. phonopy interpolates, and the scripts sum over its modes.", "caveats": ["The real crystal is a cubic inverse spinel, with Ni and Fe mixed on the octahedral sites. This is an ordered model of it, in Imma, whose a and b axes lie at 45° to the cube's."]}, "notes": ["Dispersion: every mode's frequency in cm⁻¹ along three lines from Γ, in the reciprocal axes of the conventional cell, up to the wave that doubles the primitive cell. A point with * is interpolated."], "structure": {"cell": {"a": 5.931, "b": 5.904, "c": 8.333}, "sites": [["Ni", "4a", 0, 0, 0], ["Fe", "4c", 0.25, 0.25, 0.25], ["Fe", "4e", 0, 0.25, 0.6211], ["O", "8h", 0, 0.0145, 0.2481], ["O", "8i", 0.2411, 0.25, 0.0095]], "relaxed_in": "r²SCAN+U (U = 2.4 eV on Ni and 2.5 eV on Fe)", "starting_structure": "a calculated one from the Materials Project"}, "values": {"has_no_imaginary_phonon_by_a_learned_potential": true, "lowest_optical_phonon_at_Γ_(negative_if_imaginary)_by_a_learned_potential_in_cm⁻¹": 146, "highest_phonon_at_Γ_without_the_LO_shift_by_a_learned_potential_in_cm⁻¹": 674, "lowest_phonon_among_the_waves_that_double_the_cell_(negative_if_imaginary)_by_a_learned_potential_in_cm⁻¹": 100, "most_imaginary_phonon_(negative_or_0_if_there_is_none)_by_a_learned_potential_in_cm⁻¹": 0, "top_of_the_phonon_spectrum_by_a_learned_potential_in_cm⁻¹": 687, "mean_phonon_frequency_by_a_learned_potential_in_cm⁻¹": 346, "ratio_of_the_lowest_phonon_gap's_upper_edge_to_its_lower_(1_if_there_is_no_gap)_by_a_learned_potential": 1, "zero-point_energy_by_a_learned_potential_in_meV_per_atom": 64.4, "vibrational_entropy_at_298_K_by_a_learned_potential_in_J/(K·mol_of_atoms)": 18.0, "harmonic_heat_capacity_at_298_K_by_a_learned_potential_in_J/(K·mol_of_atoms)": 19.5}, "notes_on_the_results": {"notes": ["Harmonic phonons in the learned potential PET-OMat, which learned PBE, from moving each atom in a supercell at least 11 Å across. The potential itself relaxed the crystal, to 10.91 Å³ per atom, and every value here is for that structure, which DFT didn't relax. The potential has no electric fields, so a polar insulator's LO–TO splitting is missing, and the top of its spectrum may be too low. PET-OMat learned the oxides and fluorides of Fe and Ni with a Hubbard U. PET-OMat takes no spins as input, and learned mostly from parallel ones.", "Stability: no mode is imaginary at the wavevectors that were calculated, and the interpolation finds none between them, though it can miss a weak instability to a uniform strain.", "At Γ the optical modes are at 146, 147, 150, 177, 183, 188, 204, 212, 215, 227, 234, 296, 302, 311, 323, 323, 323, 324, 329, 344, 354, 358, 365, 373, 379, 403, 430, 449, 455, 462, 465, 489, 508, 517, 528, 541, 575, 657 and 674 cm⁻¹. The whole spectrum's top is 687 cm⁻¹.", "On the zone's boundary, where a wave doubles the cell, the lowest mode at each point is 100 cm⁻¹ at q = (1/2, 0, 1/2), 104 cm⁻¹ at q = (0, 1/2, 1/2), 119 cm⁻¹ at q = (0, 0, 1) and 132 cm⁻¹ at q = (1/2, 1/2, 0). The softest has 41% of its kinetic energy on Ni, 35% on Fe and 24% on O, and moves the atoms mostly along b. Here q is in the reciprocal axes of the conventional cell.", "The spectrum has no gap wider than 6 cm⁻¹.", "The mean frequency is 346 cm⁻¹. By element it is 217 for Ni, 254 for Fe and 424 for O. At 298 K the root-mean-square displacement along one axis, averaged over all directions, is 0.068 Å for Ni, 0.065 Å for Fe and 0.074 Å for O.", "The zero-point energy is 64.4 meV per atom, and the vibrational free energy, with it, is 41 meV per atom at 298 K, −41 at 600 K and −206 at 1000 K. At 298 K the entropy is 18.0 and the heat capacity at constant volume 19.5 J/(K·mol of atoms), which is 78% of 3R. These leave out anharmonicity, thermal expansion and any part of the electrons or spins.", "Along (ζ, 0, 0), ζ = 0: 0 (×3), 146, 147, 150, 177, 183, 188, 204, 212, 215, 227, 234, 296, 302, 311, 323, 323, 323, 324, 329, 344, 354, 358, 365, 373, 379, 403, 430, 449, 455, 462, 465, 489, 508, 517, 528, 541, 575, 657, 674; ζ = 1/2*: 77, 126, 127, 148, 149, 177, 184, 187, 190, 198, 209, 229, 253, 270, 284, 288, 290, 296, 308, 327, 338, 346, 351, 353, 363, 375, 375, 414, 420, 439, 443, 444, 468, 476, 486, 498, 514, 524, 611, 628, 640, 673; ζ = 1: 119, 126, 131, 153, 178, 179, 184, 186, 193, 200, 220, 225, 237, 242, 275, 289, 290, 298, 320, 331, 331, 349, 365, 377, 387, 389, 392, 409, 416, 419, 444, 456, 460, 466, 488, 493, 518, 562, 603, 632, 642, 668.", "Along (0, ζ, 0), ζ = 0: as above; ζ = 1/2*: 76, 94, 146, 157, 159, 164, 178, 181, 186, 200, 215, 220, 223, 275, 276, 286, 289, 319, 326, 339, 339, 343, 349, 350, 361, 382, 385, 396, 415, 435, 443, 451, 456, 459, 507, 515, 524, 560, 564, 609, 647, 685; ζ = 1: 119, 126, 131, 153, 178, 179, 184, 186, 193, 200, 220, 225, 237, 242, 275, 289, 290, 298, 320, 331, 331, 349, 365, 377, 387, 389, 392, 409, 416, 419, 444, 456, 460, 466, 488, 493, 518, 562, 603, 632, 642, 668.", "Along (0, 0, ζ), ζ = 0: as above; ζ = 1/2*: 88, 90, 134, 136, 149, 168, 185, 187, 201, 203, 207, 213, 213, 249, 298, 300, 310, 314, 316, 328, 334, 344, 349, 355, 365, 370, 387, 402, 416, 437, 441, 449, 458, 472, 492, 515, 528, 567, 571, 574, 655, 680; ζ = 1: 119, 126, 131, 153, 178, 179, 184, 186, 193, 200, 220, 225, 237, 242, 275, 289, 290, 298, 320, 331, 331, 349, 365, 377, 387, 389, 392, 409, 416, 419, 444, 456, 460, 466, 488, 493, 518, 562, 603, 632, 642, 668."]}, "run_times": {"this_calculation": ["The learned potential PET-OMat, relaxation, and finite-displacement phonons in a supercell (112 atoms, 84 displacements): 31 s on 4 vCPUs (AMD EPYC).", "phonopy, phonon spectrum and thermal properties from given force constants (14 atoms): 2 s on 4 vCPUs (AMD EPYC).", "phonopy, phonon dispersion from given force constants (14 atoms): 1 s on 4 vCPUs (AMD EPYC).", "Together these used 2.3 vCPU-minutes."]}}